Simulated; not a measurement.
{"formula": "NaBaBS3", "space_group": "C2/m", "property": "refractive index and optical absorption", "method": {"name": "r²SCAN by independent particles, moved to HSE06's gap, without excitons, local fields, phonons or spin–orbit coupling", "program": "dft", "known_error": "In our tests on 54 crystals with direct gaps over 1.2 eV, it missed the refractive index measured below the gap by 3% on average, while Abbe numbers were about a quarter too high, and absorption near the edge was often only half the measured."}, "notes": ["Local fields, which are strong in a molecule or a molecular ion, would lower the index most along its bonds, and can halve the birefringence.", "The onsets share the error of HSE06's gap. In our tests on 150 semiconductors to which it gave 1 to 4 eV, HSE06 missed the measured gap by 0.3 eV on average, and was up to about 1 eV too narrow in ionic ones.", "Coordinates of k are in the reciprocal axes of the conventional cell.", "The remaining notes are on the crystal's structure and ground state.", "The gap in r²SCAN is typically 20 to 30% too narrow, by our tests."], "structure": {"cell": {"a": 11.573, "b": 6.745, "c": 7.304, "beta": 103.67}, "sites": [["Na", "2a", 0, 0, 0], ["Na", "2c", 0, 0, 0.5], ["Ba", "4i", 0.3354, 0, 0.2721], ["B", "4i", 0.3324, 0, 0.748], ["S", "4i", 0.1958, 0, 0.8308], ["S", "8j", 0.1, 0.2692, 0.2994]], "relaxed_in": "r²SCAN", "starting_structure": "a calculated one from the Open Quantum Materials Database"}, "values": {"refractive_index_at_long_wavelengths": 2.08, "electronic_permittivity": 4.31, "refractive_index_at_589_nm": 2.15, "refractive_index_at_589_nm_by_polarisation": {"at 33° from c": 1.97, "along b": 2.24, "at 20° from a": 2.24}, "birefringence_at_long_wavelengths": 0.23, "birefringence_at_589_nm": 0.271, "abbe_number": 19, "onset_of_direct_absorption_at_1_per_μm_eV": 3.87, "onset_above_band_gap_eV": 0.62, "onset_of_direct_absorption_at_10_per_μm_eV": 4.3, "direct_absorption_at_589_nm_per_μm": 0, "efficiency_of_an_ideal_solar_cell_0.5_μm_thick_by_direct_absorption_percent": 0.4}, "ground_state": {"method": "r²SCAN", "program": "dft", "energy_above_hull_meV_per_atom": 0, "magnetic_order": "none"}, "notes_on_the_results": {"notes": ["Every transition is moved up by 0.62 eV, which makes the least direct gap 3.48 eV, as in HSE06. The band gap in HSE06 is 3.25 eV, and without phonons nothing is absorbed between the two.", "The transition across r²SCAN's least direct gap, at a point near k = (0.22, 0, −0.4), is weak: its Kane energy 2|p|²/m is 0.03 eV, as a mean over polarisations. The first transition at that point whose mean Kane energy is 1 eV or more lies 1.52 eV higher.", "Direct absorption that is under 1 per μm, but can still matter in a thick piece, begins at the least direct gap of 3.48 eV.", "Some polarisation reaches 1 per μm at 3.72 eV, and at 4.37 eV all of them do, a spread of 0.64 eV. The first polarisation lies along b and the last at 46° from c, 90° apart.", "Up to 10 eV, the mean ε₂, smoothed by 0.1 eV, has peaks of 4.3 at 5.0 eV and 6.3 at 9.2 eV."]}, "run_times": {"this_property": ["HSE06 single point with band energies (12 atoms, 36 k-points, bands at 3 k-points): 14 s on 16 vCPUs (AMD EPYC).", "r²SCAN single point with independent-particle optics (12 atoms, 72 k-points, 36-point k-mesh for the optics, 102 bands, k·p interpolation between the k-points): 54 s on 4 vCPUs (AMD EPYC).", "r²SCAN single point with independent-particle optics (12 atoms, 72 k-points, 1 k-point for the optics, 34 empty bands): 14 s on 4 vCPUs (AMD EPYC).", "Together these used 8.3 vCPU-minutes."]}}